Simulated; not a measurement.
{"formula": "BaTeS2O8", "space_group": "C2/m", "property": "effective masses", "method": {"name": "r²SCAN without spin–orbit coupling or phonons, as the bare bands' conductivity masses, averaged over each edge's carriers at 300 K", "program": "The DFT code and BoltzTraP2 26.3.1", "known_error": "We have no test on bands as narrow as its holes', whose masses depend strongly on the functional, and whose real carriers often hop as small polarons, while in our tests the electrons' masses of 12 semiconductors were 8% off HSE06's."}, "notes": ["A carrier's mass is the harmonic mean over directions.", "The distance to the next band is the least at one k-point, among the states within 0.1 eV of the edge.", "Coordinates of k are in the reciprocal axes of the conventional cell.", "The remaining notes are on the crystal's structure and ground state.", "The gap in r²SCAN is typically 20 to 30% too narrow, by our tests."], "values": {"electron_mass_mₑ": 1.6, "electron_masses_by_direction_mₑ": {"along b": 0.6, "at 9° from the normal to the bc plane": 8.7, "at 9° from c": 30}, "electron_density_of_states_mass_mₑ": 6.0, "effective_density_of_conduction_states_at_300_K_per_cm3": 3.7e+20, "conduction_bottom_at": "zone-boundary point k = (0, 0, 0.5)", "distance_to_the_next_conduction_band_eV": 0.43, "hole_mass_mₑ": 10, "hole_masses_by_direction_mₑ": {"along b": 7.5, "at 4° from a": 8.8, "at 4° from the normal to the ab plane": 19}, "hole_density_of_states_mass_mₑ": 10, "effective_density_of_valence_states_at_300_K_per_cm3": 8.2e+20, "valence_top_at": "near k = (0, 0.62, 0)", "distance_to_the_next_valence_band_eV": 1.81}, "structure": {"cell": {"a": 11.231, "b": 5.358, "c": 6.777, "beta": 119.8}, "sites": [["Ba", "2a", 0, 0, 0], ["Te", "2d", 0, 0.5, 0.5], ["S", "4i", 0.2058, 0, 0.6961], ["O", "4i", 0.1646, 0, 0.456], ["O", "4i", 0.3532, 0, 0.8507], ["O", "8j", 0.1434, 0.2216, 0.752]], "relaxed_in": "r²SCAN", "starting_structure": "a calculated one from the Alexandria database"}, "ground_state": {"method": "r²SCAN", "program": "dft", "energy_above_hull_meV_per_atom": 90, "magnetic_order": "none"}, "run_times": {"this_property": ["r²SCAN single point with band energies (12 atoms, 60 k-points, bands at 86 k-points): 18 s on 4 vCPUs (AMD EPYC).", "r²SCAN single point with band energies, 4 runs (12 atoms, 60 k-points): from 10 s (bands at 264 k-points) to 19 s (bands at 320 k-points) on 16 vCPUs (AMD EPYC), summing to 58 s.", "BoltzTraP2, band interpolation and Boltzmann transport (12 atoms, 2 bands, 604 irreducible k-points): 8 s on 4 vCPUs (AMD EPYC).", "Together these used 17 vCPU-minutes."]}}